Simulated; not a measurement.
{"material": "amorphous SiO₂/largely crystalline HfO₂ with an oxide layer of 50% Mg and 50% Tm, at 3.6×10¹⁴ cations/cm²", "family": "thinner and thicker dipole layers between amorphous silica and largely crystalline hafnia", "design": {"dopant": "Mg", "codopant": "Tm", "share": 50, "cations": 4}, "added_cations_1e14_per_cm2": {"Mg": 1.81, "Tm": 1.81}, "method": "Learned potentials made this structure. NEP89 quenched the two films, and PET-MAD relaxed them, and then, with every mass set to 25 u, melted the middle of the stack at 5000 K, held it at 3200 K for 4.5 ps, cooled it to 1400 K in 9 ps and then to 100 K, and relaxed it. r²SCAN in our DFT code at 500 eV (PAW, Γ point, dipole correction) then relaxed it for up to 12 steps, towards 0.12 eV/Å. Atoms tagged 0 stayed where the potentials put them, and those tagged 2 moved as one body. The undoped stacks' and crystalline oxides' values were calculated beforehand in our DFT code, with the same PAW files. A threshold shift is the vacuum step of a blank, which is the same stack with a layer of HfO₂, less this stack's. The learned potential is poor for open 4f shells, so it melted Lu in place of Tm, and only the DFT relaxation tells the two apart. There Tm is trivalent, with its 4f electrons held in the core, so their levels are left out of the gap. The blank's layer has as many cations as this one. What HSE06 adds to the blank is taken from a blank with eight. No cell was tested for whether bonds still join the silica to the hafnia.", "check_against_measurements": {"summary": "At these doses this method failed its check, on La, Al and Y. With 4 cations their shifts from the blank were 0.165 V off (root mean square), where predicting no shift gives 0.166, and with 12 they were 0.37 V off, against 0.29. From the stack with no layer, which wasn't the check's zero, they were 0.05 and 0.20 V off. At both doses the three came out in the measured order, and differences between them were 0.04 and 0.31 V off, against 0.26 and 0.47 for predicting none. The measured values were interpolated or scaled from other doses. The other elements, and the gap, thickness and energy, are unchecked.", "properties": {}}, "limits": "There is no silicon channel, gate metal or fixed charge, and the layer was put at the interface by hand. The potentials have no explicit long-range electrostatics. PET-MAD's energies favour large dipoles more than r²SCAN's do, so it probably exaggerates differences between layers. The slab's free faces can set its gap. The melt's height is fixed by an assumed volume for each oxide, which the added thickness mostly repeats.", "caution": "Some of these results are doubtful; see the notes after them.", "zero_of_the_shifts": "The blank only adds HfO₂ to HfO₂, which should shift nothing, yet its vacuum step lies 0.21 ± 0.05 V from that of the stack with no layer, for an unknown cause. So the zero of these shifts is unsure by about that much, and those from the blank were mostly more negative than the measured ones.", "cells": 127, "threshold_shift_V": {"mean": -0.26, "standard_error": 0.084}, "added_thickness_angstrom": {"mean": 1.033, "standard_error": 0.023}, "slab_gap_r2SCAN_plus_HSE06_opening_eV": {"mean": 4.978, "standard_error": 0.046}, "energy_per_cation_from_crystalline_oxide_eV": {"mean": 0.221, "standard_error": 0.063}, "single_cells_shifts_V": [0.01, -0.24, 1.3, -0.22, 0.25, 1.0, -0.04, 0.2, -0.14, 0.07, -0.22, 0.67, 0.17, -1.27, 0.5, -0.8, -0.5, 0.88, -1.76, -0.31, -0.96, 0.07, -0.7, -0.01, -0.52, 0.71, 0.82, -1.05, -0.09, -0.74, -0.18, 0.02, -1.43, -0.03, -0.14, -0.67, -0.38, 1.06, -0.06, -0.86, -0.47, 1.3, -0.51, -1.02, -0.04, 0.06, -1.36, -2.45, -2.68, 0.96, -1.58, -0.48, 0.99, 0.28, 0.21, -0.51, -0.59, -0.64, -0.93, -1.67, 1.46, -0.84, 0.56, -0.43, 0.99, -1.96, -3.29, 1.01, -0.55, -0.34, 0.59, 0.62, 0.46, 0.47, -1.54, -1.48, 0.42, -0.85, -1.13, -0.28, 0.36, 0.24, -0.15, 0.73, 0.69, -2.76, 0.89, 0.0, -0.07, 1.33, -0.25, 0.46, 0.27, 1.25, 0.55, 0.52, -0.79, -1.56, -0.71, -1.25, -1.34, -1.58, 0.03, -0.05, -1.46, -1.4, 0.14, -0.42, 0.95, -0.03, -2.47, -1.21, 0.17, -1.46, 1.03, -1.63, -0.63, 0.09, -0.91, -0.28, 0.33, -0.36, 0.5, 0.17, 0.09, 0.81, 0.99], "report": "Means over 127 cells, each ± its standard error. Learned potentials melted, quenched and relaxed them, and r²SCAN relaxed their middles further.\nLeft out: 1 because the gap was under 0.2 eV.\nThreshold shift from the blank: −0.26 ± 0.08 V. Single cells scatter by 0.94 V, with quartiles of −0.82, −0.14 and +0.44 V.\nThat is a dipole of −0.19 ± 0.06 D for each added cation, counted positive where the hafnia's side is positive.\nFrom the stack with no layer, the shift would be −0.05 ± 0.08 V. At this dose that zero came nearer the measurements, on the three elements that were compared.\nFormal ionic charges on the same atoms, with no electronic screening, would give −0.47 ± 0.32 V from the blank.\nIn 4 of the cells, HSE06 at fixed atoms moves the shift by −0.00 ± 0.02 V. That isn't included.\nMeasured with Mg alone, in other stacks: −0.2 V (Ritzenthaler et al., ICICDT 2015) and −0.5 V (Sato et al., VLSI Symposium 2008), both at unknown doses.\nNo measured shift was compared for Tm.\nMg: effective coordination number 4.1, with Mg–O bonds of 2.01 Å. Of its oxygens, 60% also bind Si and 61% Hf. Its depths have a standard deviation of 2.2 Å.\nTm: effective coordination number 5.1, with Tm–O bonds of 2.20 Å. Of its oxygens, 56% also bind Si and 63% Hf. Its depths have a standard deviation of 1.6 Å.\nAgainst the stack with no layer, Si–O–Si bridges change by −2.8 ± 0.2 a cell, and oxygens on just one Si by +5.6 ± 0.4. Against the blank, whose HfO₂ itself opens about two bridges, they change by −1.3 ± 0.2 and +2.5 ± 0.4.\nThickness added to the stack with no layer: +1.03 ± 0.02 Å. The melt was held 1.03 Å taller, by an assumed 28.4 Å³ for each added cation with its oxygen, so this thickness mostly repeats an input.\nGap of the whole slab: 4.98 ± 0.05 eV, against 5.14 in the blank. It is r²SCAN's mean of 3.91 eV, plus the 1.07 eV that HSE06 adds in 4 of the cells.\nIn r²SCAN the highest filled state lies 95% on O, with 33% in the two unmelted outer layers. In r²SCAN the lowest empty state lies 48% on Hf, 45% on O, 6% on Si, with 65% in the two unmelted outer layers. A state's shares are as our DFT code divides it among the atoms, and another division would give other shares.\nEnergy to take in a cation from MgO (space group 225, relaxed in r²SCAN in VASP) and Tm₂O₃ (space group 206, relaxed in r²SCAN in VASP): +0.22 ± 0.06 eV. It includes what the fast quench leaves in the glass.\nThe learned potential is poor for open 4f shells, so it melted Lu in place of Tm, and only the DFT relaxation tells the two apart. There Tm is trivalent, with its 4f electrons held in the core, so their levels are left out of the gap.\nThe blank's layer has as many cations as this one. What HSE06 adds to the blank is taken from a blank with eight. No cell was tested for whether bonds still join the silica to the hafnia.\nr²SCAN's root mean square force on the melted atoms was 0.19 eV/Å before it relaxed them. The largest force left in a cell has a median of 0.10 eV/Å, and is at most 3.38.", "notes_on_the_results": {"known_limit": "Where our DFT code holds a lanthanide's 4f shell in the core, it uses pslibrary's PAW files with an added f projector. That projector was set by agreement with VASP, so a repeat in VASP isn't wholly independent. "}, "run_times": ["melt and quench of 2 cells with the learned potential PET-MAD, 64 runs (153 atoms): 1,889 to 3,567 s each on 4 vCPUs (AMD EPYC, Intel Xeon).", "r²SCAN relaxation in our DFT code, 128 runs (153 atoms): 100 to 646 s each on 16 vCPUs (AMD EPYC, Intel Xeon).", "HSE06 single point in our DFT code, 4 runs (153 atoms): 414 to 759 s each on 16 vCPUs (AMD EPYC)."]}